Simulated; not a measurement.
{"formula": "RbLuMgSe3", "space_group": "Cmcm", "property": "refractive index and optical absorption", "method": {"name": "r²SCAN+rVV10 by independent particles, moved to HSE06's gap, without excitons, local fields, phonons or spin–orbit coupling", "program": "dft", "known_error": "In our tests on 54 crystals with direct gaps over 1.2 eV, it missed the refractive index measured below the gap by 3% on average, while Abbe numbers were about a quarter too high, and absorption near the edge was often only half the measured."}, "notes": ["The onsets share the error of HSE06's gap. In our tests on 150 semiconductors to which it gave 1 to 4 eV, HSE06 missed the measured gap by 0.3 eV on average, and was up to about 1 eV too narrow in ionic ones.", "Coordinates of k are in the reciprocal axes of the conventional cell.", "The remaining notes are on the crystal's structure and ground state.", "The gap in r²SCAN+rVV10 is typically 20 to 30% too narrow, by our tests."], "caution": "Some of these results are doubtful; see the notes after them.", "structure": {"cell": {"a": 4.151, "b": 15.085, "c": 10.892}, "sites": [["Rb", "4c", 0, 0.2586, 0.25], ["Lu", "4a", 0, 0, 0], ["Mg", "4c", 0, 0.5398, 0.25], ["Se", "4c", 0, 0.9405, 0.25], ["Se", "8f", 0, 0.3773, 0.5505]], "relaxed_in": "r²SCAN+rVV10", "starting_structure": "a calculated one from the Open Quantum Materials Database"}, "values": {"refractive_index_at_long_wavelengths": 2.21, "electronic_permittivity": 4.87, "refractive_index_at_589_nm": 2.32, "refractive_index_at_589_nm_by_polarisation": {"along a": 2.37, "along b": 2.24, "along c": 2.34}, "birefringence_at_long_wavelengths": 0.098, "birefringence_at_589_nm": 0.131, "abbe_number": 15, "onset_of_direct_absorption_at_1_per_μm_eV": 3.48, "onset_above_band_gap_eV": 0.13, "onset_of_direct_absorption_at_10_per_μm_eV": 4.05, "direct_absorption_at_589_nm_per_μm": 0, "efficiency_of_an_ideal_solar_cell_0.5_μm_thick_by_direct_absorption_percent": 1.3}, "ground_state": {"method": "r²SCAN+rVV10", "program": "dft", "energy_above_hull_meV_per_atom": 38, "magnetic_order": "none"}, "notes_on_the_results": {"notes": ["Every transition is moved up by 0.51 eV, which makes the least direct gap 3.46 eV, as in HSE06. The band gap in HSE06 is 3.35 eV, and without phonons nothing is absorbed between the two.", "The transition across r²SCAN+rVV10's least direct gap, at the zone-boundary point k = (0, 1, 0), is allowed: its Kane energy 2|p|²/m is 2.09 eV, as a mean over polarisations (6.3 along a, 0.00 along b and 0.00 along c). That is summed over the 2 transitions within about 0.03 eV of the lowest.", "Some polarisation reaches 1 per μm at 3.46 eV, and at 3.96 eV all of them do, a spread of 0.50 eV. By axis, it is first reached at 3.46 eV along a, 3.80 eV along b and 3.96 eV along c.", "Up to 10 eV, the mean ε₂, smoothed by 0.1 eV, has peaks of 7.5 at 4.9 eV and 8.0 at 6.8 eV.", "Spin–orbit coupling, which is left out, narrows the least direct gap by 0.15 eV, and may move the onsets by as much."]}, "run_times": {"this_property": ["HSE06 single point with band energies (12 atoms, 48 k-points, bands at 1 k-point): 66 s on 16 vCPUs (Intel Xeon).", "r²SCAN+rVV10 single point with independent-particle optics (12 atoms, 81 k-points, 163 bands, k·p interpolation between the k-points): 3.4 min on 4 vCPUs (Intel Xeon).", "r²SCAN+rVV10 single point with independent-particle optics (12 atoms, 81 k-points, 1 k-point for the optics, 36 empty bands): 72 s on 4 vCPUs (Intel Xeon).", "Together these used 36 vCPU-minutes."]}}